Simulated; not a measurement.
{"material": "YSn₃ on ZnTe(110)", "family": "metallic compounds on III–V and II–VI semiconductors", "design": {"semiconductor": "ZnTe", "face": "(110)", "contact": "YSn3"}, "name": "YSn₃ on ZnTe(110)", "semiconductor": "ZnTe", "semiconductor_face": "(110)", "contact": "YSn3", "contact_structure": "relaxed from COD 4343790", "contact_space_group": "Pm-3m", "spin": "none, so any magnetic order is left out", "terminating_element": null, "segregated_element": null, "method": "Periodic cells of alternating semiconductor and contact, each with two interfaces and its own orientation of the contact, which takes the strain. The learned potential PET-MAD chose each cell's endings and arrangement. Our DFT code then relaxed all but the semiconductor's middle in r²SCAN (with that build's own PAW datasets, at 480 eV). That build's own runs of the bulk crystals set its energies and levels against tables of the crystals' lattices, energies of formation and HSE06 band edges. Those tables and the comparison with measurements were made beforehand, with older builds of our DFT code. The potential searched the cell twice, on slabs with 6 and with 12 Å of the contact, and the first structure was kept unless the second was over 0.02 J/m² lower by that potential. A barrier joins r²SCAN's Fermi level to the bulk's HSE06 band edges through the electrostatic potential in that middle, with spin–orbit coupling in the valence edge. It and the interface energy are means of the cell's two interfaces. The interface energy is against the bulk semiconductor and the strained contact, whose strain energy is the learned potential's, at the chemical potentials given, which are in the middle of any range that is left free, and against the pure element for any added atoms. That with no reservoir has each cell at the potentials that favour it least, of those that the two crystals allow. A relaxation has settled once its forces are under 0.12 eV/Å and the next step promises under 0.03 eV, or once they are under 0.35 eV/Å and two steps have gained under 0.03 eV.", "check_against_measurements": {"summary": "This method failed its comparison with measurements on such contacts. Against 47 published barriers of cleanly laid contacts on III–V crystals, nearly all pure metals and two on an antimony-covered face, it was 0.30 eV off (root mean square), and 0.19 eV too low on average. The difference between two contacts on one crystal was 0.22 eV off, which is worse than the 0.17 eV of predicting none, though the difference between two semiconductors under one metal did beat that. These compounds, the ordered alloys and interface energies are unchecked. So these values are this method's, and aren't known to be a real contact's.", "properties": {}}, "notes": ["every interface is clean and at 0 K; the search lets the outer 3 to 4 Å of each crystal mix, which for a reactive metal can take up most or all of the contact, as that may be only 11 Å thick", "the search is short and can miss the lowest arrangement, and the barriers have no image lowering or band bending", "the k-mesh is shifted to leave out the zone's centre, so states at a band's very edge aren't sampled; a negative barrier means that the Fermi level lies in the band, and its size is rough", "VASP supplied the band edges' small steps from the k-mesh to the true extrema, and the spin–orbit shift", "the comparison with measurements above has no II–VI crystal; in a separate one, electron barriers on ZnS, ZnTe and CdTe were nearly 0.4 eV too low"], "caution": "Some of these results are doubtful; see the notes after them.", "electron_barrier_eV": 1.05, "hole_barrier_eV": 0.91, "hse06_band_gap_eV": 1.96, "interface_energy_J_per_m2": -0.14, "interface_energy_with_no_reservoir_J_per_m2": 0.49, "values_are": "means over the cells", "cells_without_a_result": 0, "barrier_standard_error_eV": 0.18, "barrier_standard_error_is": "from the difference between a cell's two interfaces", "chemical_potentials_against_the_elements_eV": {"Zn": -0.57, "Te": -0.57, "Y": -1.0, "Sn": -0.33}, "cells": [{"contact_face": "(110)", "contact_strains_percent": [6.3, 6.3], "area_angstrom2": 105.8, "formula": "Sn39Te48Y19Zn44", "electron_barrier_eV": 1.05, "hole_barrier_eV": 0.91, "interface_energy_J_per_m2": -0.14, "rough_electron_barriers_at_the_semiconductors_upper_and_lower_faces_from_the_field_in_its_middle_eV": [1.22, 0.87], "k_mesh": [4, 2, 1], "largest_force_eV_per_angstrom": 0.07, "relaxation_settled": true, "thickest_mixed_layer_angstrom": 2.5, "contact_atoms": 58, "contact_atoms_over_3.6_angstrom_from_the_semiconductors": 40, "structure_from_the_learned_potential": {"lattice_angstrom": [[8.647, 0.0, 0.0], [0.0, 12.229, 0.0], [-2.577, 5.716, 40.665]], "species": ["Sn", "Y", "Sn", "Y", "Sn", "Y", "Sn", "Sn", "Sn", "Sn", "Sn", "Sn", "Sn", "Y", "Y", "Zn", "Sn", "Y", "Sn", "Te", "Y", "Te", "Zn", "Te", "Y", "Te", "Te", "Zn", "Zn", "Te", "Te", "Te", "Zn", "Zn", "Te", "Zn", "Te", "Zn", "Zn", "Te", "Te", "Zn", "Te", "Te", "Te", "Te", "Zn", "Zn", "Zn", "Zn", "Te", "Te", "Te", "Te", "Zn", "Zn", "Zn", "Zn", "Te", "Te", "Te", "Te", "Zn", "Zn", "Zn", "Zn", "Te", "Te", "Te", "Te", "Zn", "Zn", "Zn", "Zn", "Te", "Te", "Te", "Te", "Zn", "Zn", "Zn", "Zn", "Te", "Te", "Te", "Te", "Zn", "Zn", "Zn", "Zn", "Te", "Zn", "Zn", "Te", "Te", "Te", "Zn", "Zn", "Zn", "Te", "Zn", "Zn", "Te", "Zn", "Te", "Te", "Te", "Te", "Zn", "Te", "Zn", "Te", "Sn", "Y", "Sn", "Y", "Y", "Y", "Y", "Sn", "Sn", "Sn", "Sn", "Sn", "Sn", "Sn", "Y", "Sn", "Y", "Sn", "Sn", "Y", "Sn", "Sn", "Sn", "Sn", "Sn", "Sn", "Sn", "Sn", "Sn", "Y", "Y", "Y", "Sn", "Sn", "Sn", "Sn", "Sn", "Sn"], "cartesian_positions_angstrom": [[7.064, 12.055, -17.695], [1.718, 2.643, -17.544], [1.4, 7.854, -17.4], [3.923, 9.975, -17.035], [4.536, 4.346, -16.789], [7.776, 5.444, -17.131], [6.851, 8.656, -16.538], [3.862, 1.065, -15.516], [7.307, 2.562, -15.658], [0.952, 10.483, -15.71], [3.756, 7.02, -15.136], [1.844, 4.645, -15.066], [0.954, 1.044, -14.759], [6.605, 11.604, -14.621], [0.52, 7.656, -14.383], [6.244, 6.89, -14.353], [3.627, 10.654, -14.069], [4.885, 3.474, -13.776], [7.75, 4.871, -13.567], [6.993, 9.152, -12.632], [0.968, 11.027, -12.432], [6.455, 1.328, -12.047], [4.209, 12.209, -11.908], [2.36, 8.032, -11.961], [1.843, 5.007, -11.92], [2.206, 1.821, -11.901], [4.309, 4.628, -9.98], [6.528, 9.337, -9.881], [6.431, 2.936, -9.865], [4.273, 10.726, -9.701], [8.579, 4.531, -9.668], [0.046, 10.814, -9.571], [2.108, 9.169, -9.566], [2.168, 3.04, -9.499], [6.469, 7.696, -7.716], [4.366, 6.07, -7.635], [6.464, 1.568, -7.596], [4.376, 12.21, -7.532], [8.594, 6.129, -7.536], [2.166, 7.562, -7.537], [2.208, 1.482, -7.476], [8.636, 0.1, -7.444], [0.0, 10.701, -5.405], [0.0, 4.586, -5.405], [4.324, 10.701, -5.405], [4.324, 4.586, -5.405], [2.162, 3.057, -5.405], [2.162, 9.172, -5.405], [6.486, 3.057, -5.405], [6.486, 9.172, -5.405], [2.162, 1.529, -3.243], [2.162, 7.643, -3.243], [6.486, 1.529, -3.243], [6.486, 7.643, -3.243], [4.324, 6.115, -3.243], [4.324, 0.0, -3.243], [0.0, 6.115, -3.243], [0.0, 0.0, -3.243], [4.324, 4.586, -1.081], [4.324, 10.701, -1.081], [0.0, 4.586, -1.081], [0.0, 10.701, -1.081], [6.486, 9.172, -1.081], [6.486, 3.057, -1.081], [2.162, 9.172, -1.081], [2.162, 3.057, -1.081], [6.486, 7.643, 1.081], [6.486, 1.529, 1.081], [2.162, 7.643, 1.081], [2.162, 1.529, 1.081], [0.0, 0.0, 1.081], [0.0, 6.115, 1.081], [4.324, 0.0, 1.081], [4.324, 6.115, 1.081], [0.0, 10.701, 3.243], [0.0, 4.586, 3.243], [4.324, 10.701, 3.243], [4.324, 4.586, 3.243], [2.162, 3.057, 3.243], [2.162, 9.172, 3.243], [6.486, 3.057, 3.243], [6.486, 9.172, 3.243], [2.162, 1.529, 5.405], [2.162, 7.643, 5.405], [6.486, 1.529, 5.405], [6.486, 7.643, 5.405], [4.324, 6.115, 5.405], [4.324, 0.0, 5.405], [0.0, 6.115, 5.405], [0.0, 0.0, 5.405], [4.313, 10.56, 7.479], [6.48, 3.164, 7.449], [2.183, 3.125, 7.528], [4.326, 4.652, 7.551], [0.006, 10.668, 7.588], [0.007, 4.618, 7.583], [2.12, 9.056, 7.654], [6.518, 9.072, 7.682], [4.306, 12.202, 9.46], [6.447, 1.496, 9.467], [0.033, 0.094, 9.611], [4.305, 6.357, 9.569], [2.225, 1.561, 9.688], [8.606, 6.202, 9.7], [2.106, 7.714, 9.946], [6.495, 7.742, 10.039], [4.171, 10.762, 11.713], [4.287, 4.664, 11.691], [6.088, 2.702, 11.735], [8.476, 4.198, 11.947], [2.891, 2.333, 12.128], [-0.102, 11.624, 12.154], [3.001, 7.954, 13.431], [6.428, 10.066, 13.629], [5.049, 0.79, 13.358], [2.19, 4.955, 13.918], [6.43, 5.774, 13.658], [2.117, 10.951, 14.091], [8.07, 1.808, 14.153], [0.084, 7.934, 14.022], [2.559, 1.852, 14.798], [5.319, 3.26, 15.247], [4.268, 9.359, 15.845], [8.386, 4.794, 15.89], [8.091, 11.283, 16.001], [1.835, 7.272, 16.29], [4.945, 0.336, 16.568], [4.737, 5.854, 16.496], [7.032, 8.011, 16.946], [1.984, 10.582, 17.521], [8.17, 1.815, 17.372], [2.387, 3.947, 17.567], [2.095, 6.868, 19.19], [5.515, 3.025, 18.29], [6.961, 10.935, 18.696], [8.211, 5.011, 18.796], [2.629, 0.966, 18.736], [4.54, 8.888, 18.82], [7.906, 8.152, 19.953], [2.761, 4.014, 20.763], [4.728, 12.003, 20.424], [5.395, 5.838, 19.918], [8.778, 2.096, 20.47], [2.111, 9.862, 20.721], [7.698, 5.016, 22.056], [2.193, 0.524, 22.532], [4.738, 8.421, 21.93], [5.464, 2.554, 21.348], [7.872, 11.127, 21.511], [1.705, 6.721, 22.256]]}, "structure_relaxed_in_r2scan": {"lattice_angstrom": [[8.647, 0.0, 0.0], [0.0, 12.229, 0.0], [-2.485, 5.721, 40.828]], "species": ["Sn", "Y", "Sn", "Y", "Sn", "Y", "Sn", "Sn", "Sn", "Sn", "Sn", "Sn", "Sn", "Y", "Y", "Zn", "Sn", "Y", "Sn", "Te", "Y", "Te", "Zn", "Te", "Y", "Te", "Te", "Zn", "Zn", "Te", "Te", "Te", "Zn", "Zn", "Te", "Zn", "Te", "Zn", "Zn", "Te", "Te", "Zn", "Te", "Te", "Te", "Te", "Zn", "Zn", "Zn", "Zn", "Te", "Te", "Te", "Te", "Zn", "Zn", "Zn", "Zn", "Te", "Te", "Te", "Te", "Zn", "Zn", "Zn", "Zn", "Te", "Te", "Te", "Te", "Zn", "Zn", "Zn", "Zn", "Te", "Te", "Te", "Te", "Zn", "Zn", "Zn", "Zn", "Te", "Te", "Te", "Te", "Zn", "Zn", "Zn", "Zn", "Te", "Zn", "Zn", "Te", "Te", "Te", "Zn", "Zn", "Zn", "Te", "Zn", "Zn", "Te", "Zn", "Te", "Te", "Te", "Te", "Zn", "Te", "Zn", "Te", "Sn", "Y", "Sn", "Y", "Y", "Y", "Y", "Sn", "Sn", "Sn", "Sn", "Sn", "Sn", "Sn", "Y", "Sn", "Y", "Sn", "Sn", "Y", "Sn", "Sn", "Sn", "Sn", "Sn", "Sn", "Sn", "Sn", "Sn", "Y", "Y", "Y", "Sn", "Sn", "Sn", "Sn", "Sn", "Sn"], "cartesian_positions_angstrom": [[6.907, 12.008, -17.802], [1.538, 2.462, -17.645], [1.425, 7.777, -17.414], [3.82, 9.955, -17.097], [4.461, 4.217, -16.931], [7.714, 5.477, -17.238], [6.728, 8.63, -16.522], [3.786, 1.034, -15.626], [7.303, 2.486, -15.793], [0.788, 10.529, -15.881], [3.69, 6.975, -15.121], [1.811, 4.577, -15.195], [0.927, 1.002, -14.816], [6.427, 11.554, -14.676], [0.512, 7.763, -14.409], [6.218, 6.746, -14.478], [3.458, 10.569, -14.1], [4.998, 3.352, -13.895], [7.855, 4.884, -13.648], [7.009, 9.224, -12.645], [0.833, 11.224, -12.43], [6.498, 1.246, -12.047], [4.195, 12.132, -11.938], [2.295, 8.011, -11.915], [1.887, 5.005, -12.016], [2.313, 1.851, -11.87], [4.352, 4.644, -9.95], [6.578, 9.382, -9.896], [6.442, 2.936, -9.883], [4.298, 10.708, -9.69], [8.617, 4.519, -9.712], [0.094, 10.827, -9.527], [2.129, 9.167, -9.544], [2.224, 3.055, -9.5], [6.502, 7.704, -7.718], [4.404, 6.083, -7.64], [6.474, 1.577, -7.595], [4.396, 12.208, -7.548], [8.607, 6.109, -7.576], [2.186, 7.549, -7.52], [2.231, 1.497, -7.469], [8.648, 0.129, -7.432], [0.0, 10.701, -5.405], [0.0, 4.586, -5.405], [4.324, 10.701, -5.405], [4.324, 4.586, -5.405], [2.162, 3.057, -5.405], [2.162, 9.172, -5.405], [6.486, 3.057, -5.405], [6.486, 9.172, -5.405], [2.162, 1.529, -3.243], [2.162, 7.643, -3.243], [6.486, 1.529, -3.243], [6.486, 7.643, -3.243], [4.324, 6.115, -3.243], [4.324, 0.0, -3.243], [0.0, 6.115, -3.243], [0.0, 0.0, -3.243], [4.324, 4.586, -1.081], [4.324, 10.701, -1.081], [0.0, 4.586, -1.081], [0.0, 10.701, -1.081], [6.486, 9.172, -1.081], [6.486, 3.057, -1.081], [2.162, 9.172, -1.081], [2.162, 3.057, -1.081], [6.486, 7.643, 1.081], [6.486, 1.529, 1.081], [2.162, 7.643, 1.081], [2.162, 1.529, 1.081], [0.0, 0.0, 1.081], [0.0, 6.115, 1.081], [4.324, 0.0, 1.081], [4.324, 6.115, 1.081], [0.0, 10.701, 3.243], [0.0, 4.586, 3.243], [4.324, 10.701, 3.243], [4.324, 4.586, 3.243], [2.162, 3.057, 3.243], [2.162, 9.172, 3.243], [6.486, 3.057, 3.243], [6.486, 9.172, 3.243], [2.162, 1.529, 5.405], [2.162, 7.643, 5.405], [6.486, 1.529, 5.405], [6.486, 7.643, 5.405], [4.324, 6.115, 5.405], [4.324, 0.0, 5.405], [0.0, 6.115, 5.405], [0.0, 0.0, 5.405], [4.293, 10.568, 7.481], [6.454, 3.153, 7.473], [2.177, 3.135, 7.537], [4.314, 4.667, 7.555], [-0.006, 10.691, 7.595], [-0.012, 4.612, 7.571], [2.096, 9.059, 7.658], [6.509, 9.099, 7.684], [4.249, 12.19, 9.489], [6.39, 1.497, 9.488], [-0.012, 0.118, 9.646], [4.258, 6.404, 9.566], [2.193, 1.578, 9.69], [8.603, 6.244, 9.646], [2.071, 7.765, 9.932], [6.485, 7.762, 10.014], [4.081, 10.794, 11.792], [4.24, 4.699, 11.665], [6.078, 2.739, 11.766], [8.456, 4.198, 11.86], [2.881, 2.366, 12.129], [-0.116, 11.733, 12.232], [3.924, 7.772, 13.963], [6.438, 9.942, 13.532], [5.032, 0.838, 13.408], [2.092, 5.102, 13.868], [6.452, 5.815, 13.587], [2.004, 10.72, 14.168], [8.014, 1.918, 14.219], [0.313, 7.909, 13.866], [2.529, 1.857, 14.779], [5.162, 3.422, 15.296], [4.479, 9.777, 15.984], [8.31, 4.832, 15.948], [8.032, 11.354, 15.963], [1.614, 7.156, 16.362], [4.962, 0.57, 16.594], [4.621, 6.028, 16.493], [7.079, 8.145, 16.862], [1.97, 10.492, 17.499], [8.142, 1.818, 17.458], [2.396, 3.876, 17.578], [2.102, 6.857, 19.217], [5.499, 3.056, 18.427], [7.326, 11.009, 18.807], [8.231, 4.855, 18.905], [2.672, 0.849, 18.785], [4.592, 8.895, 18.834], [7.959, 8.049, 19.961], [2.817, 3.903, 20.816], [4.869, 11.797, 20.289], [5.394, 5.887, 19.968], [8.871, 1.82, 20.572], [2.101, 9.911, 20.716], [7.694, 4.781, 21.98], [2.293, 0.495, 22.664], [4.694, 8.428, 21.972], [5.488, 2.398, 21.492], [7.94, 10.956, 21.793], [1.694, 6.706, 22.285]]}}], "notes_on_the_results": {"notes": ["in the cell part of the thin contact has sheared or left its crystal's sites, and the interface energy includes what that gained", "in its cell the two crystals have mixed, so the interface isn't abrupt: the barrier there is that of the mixed layer found, and not of the contact's own crystal and face, and the interface energy includes the heat of that reaction, as far as this thin cell and short search let it go", "the search could add or remove atoms at the chemical potentials given, as if from a reservoir, and the interface energy includes what that gained; had the two crystals been their only source, with pure elements left over, the same cells would give 0.49 J/m², or less if those elements reacted in turn", "the calculated gap is 0.2 to 0.4 eV narrower than the measured one"]}, "run_times": ["structure search with the learned potential PET-MAD (138 atoms): 644 s on 16 vCPUs (AMD EPYC).", "structure search with the learned potential PET-MAD (150 atoms): 793 s on 16 vCPUs (AMD EPYC).", "r²SCAN relaxation of a contact's cell in our DFT code (150 atoms): 499 s on 32 vCPUs (AMD EPYC).", "r²SCAN single point of a contact's cell in our DFT code (150 atoms): 221 s on 32 vCPUs (Intel Xeon).", "r²SCAN single point of the bulk semiconductor in our DFT code (2 atoms): 5 s on 16 vCPUs (AMD EPYC).", "r²SCAN single points of the bulk references in our DFT code, 3 runs (2 to 4 atoms): 3 to 6 s each on 8 vCPUs (AMD EPYC).", "r²SCAN single points of the bulk references in our DFT code, 3 runs (2 to 3 atoms): 4 to 6 s each on 16 vCPUs (AMD EPYC)."]}